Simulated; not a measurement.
{"series": "The residual resistivity of amorphous Ru–W–N with about 40 at.% N", "what_changes": "the share of W, in place of Ru", "about": "These values are gathered from the members' own records, and the series may have further members that aren't given here. A pair of members is compared in the methods that have both. The methods disagree on it if two put it in opposite orders, each by more than any stated margin, and it's otherwise too close to tell if one is within that margin. Signs are counted likewise. A percentage is null where the mean size is within the margin. Agreement between methods doesn't show that they're right.", "quantities": [{"quantity": "the residual resistivity, in µΩ·cm", "methods_and_checks": ["The Kubo–Greenwood formula on plane-wave DFT in VASP, with our own extrapolation from an added scattering rate η to none, in three glasses of about 140 atoms that a learned potential quenched, with their atoms at rest after relaxations by a learned potential and then PBEsol. The cells' scatter leaves a value unsure by several per cent or more, in all the methods alike, so close members' order is unsure. We haven't tested the size of the glass's cell, or the speed of its quench. This method missed its lab check on glasses. r²SCAN (or PBEsol, for one with moments) was off by a factor of 1.5 on average, where our limit for passing is 1.35, against the measured resistivities of 14 amorphous alloys of transition metals with Si, Al or N. It was too low for 12 of them, and sevenfold too low for the richest in Si. It also put two of Ti with Si in the wrong order, among three pairs that differ only in composition. All were of two elements, only one had N, and none had Cu, Ru, Rh, Ir, B, C, O or two transition metals."], "members": [{"member": "12.1 at.% W", "r²SCAN": 205.0, "PBEsol": 194.0, "LDA": 193.0}, {"member": "24.3 at.% W", "r²SCAN": 232.0, "PBEsol": 216.0, "LDA": 215.0}, {"member": "35.7 at.% W", "r²SCAN": 238.0, "PBEsol": 225.0, "LDA": 223.0}], "agreement": {"margin": 10.0, "all methods": {"on_each_member's_sign": {"agree": 3, "disagree": 0}, "on_each_pair's_order": {"agree": 2, "disagree": 0, "too_close_to_tell": 1}}, "PBEsol against r²SCAN": {"on_each_member's_sign": {"agree": 3, "disagree": 0}, "on_each_pair's_order": {"agree": 2, "disagree": 0, "too_close_to_tell": 1}, "mean_difference": -13.3, "mean_absolute_difference_as_percent_of_the_mean_size": 5.9, "mean_absolute_difference_in_changes_between_members_as_percent_of_their_mean_size": 15.2}, "LDA against r²SCAN": {"on_each_member's_sign": {"agree": 3, "disagree": 0}, "on_each_pair's_order": {"agree": 2, "disagree": 0, "too_close_to_tell": 1}, "mean_difference": -14.7, "mean_absolute_difference_as_percent_of_the_mean_size": 6.5, "mean_absolute_difference_in_changes_between_members_as_percent_of_their_mean_size": 15.2}}}]}